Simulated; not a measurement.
{"formula": "Y2Pt3AuSi4", "space_group": "P-4m2", "property": "Mössbauer parameters", "of": {"nucleus": "197Au"}, "method": {"name": "r²SCAN", "program": "dft", "known_error": "Those of linear gold(I) were 11 to 38% too small, and those of square-planar gold(III) up to 1.9 mm/s off, most of all where the measured one is near zero."}, "notes": ["Spin–orbit coupling is left out, which can move the gradients at and beside Pt and Au. In our tests it moved some heavy elements' by next to nothing, and Bi's in Bi₂Se₃ by over half.", "The line was fitted to shifts from −1.47 to +2.45 mm/s, so one outside that range may be further off."], "structure": {"cell": {"a": 4.206, "c": 9.87}, "sites": [["Y", "2g", 0, 0.5, 0.2544], ["Pt", "1a", 0, 0, 0], ["Pt", "2g", 0, 0.5, 0.6207], ["Au", "1b", 0.5, 0.5, 0], ["Si", "1c", 0.5, 0.5, 0.5], ["Si", "1d", 0, 0, 0.5], ["Si", "2g", 0, 0.5, 0.8609]], "relaxed_in": "r²SCAN", "starting_structure": "a calculated one from the Alexandria database"}, "values": {"sites": {"Au": {"isomer_shift_mm_per_s": null, "quadrupole_splitting_mm_per_s": -0.92, "Vzz_1e21_V_per_m2": -8.71, "asymmetry": 0, "Vzz_axis": "along c"}}}, "ground_state": {"method": "r²SCAN", "program": "dft", "energy_above_hull_meV_per_atom": 0, "magnetic_order": "none"}, "notes_on_the_results": {"notes": ["The parameters are for atoms at rest. Velocities are for the γ ray of 77.3 keV. The splitting has the sign of eQVzz, for the ground level's tabulated quadrupole moment Q of +547 mb (Stone, IAEA, INDC(NDS)-0833, 2021).", "At Au the isomer shift comes out as +2.54 mm/s.", "By Löwdin's projections in the DFT code, Au's d orbitals hold 9.54 electrons, and dxy + dx²−y² − (dxz + dyz)/2 − dz² is +0.02, with z along the axis of Vzz. These counts move charge from anions to cations, so they compare only between sites with like neighbours, and to about 0.03 electron. A positive imbalance makes Vzz more positive, but uneven p orbitals, which aren't counted, often outweigh it.", "The isomer shift is against a source in Pt, from the density at the nucleus by a straight line that is fitted to the measured shifts of 12 sites. It misses those by nearly a fifth of their range, so the shift isn't given as a value."]}, "run_times": {"this_property": ["r²SCAN single point with electric field gradients (10 atoms, 2,250 k-points): 2.1 min on 4 vCPUs (Intel Xeon).", "r²SCAN single point with electric field gradients on a coarser k-mesh as a check (10 atoms, 1,152 k-points): 95 s on 4 vCPUs (Intel Xeon).", "r²SCAN single point (10 atoms, 486 k-points): 30 s on 4 vCPUs (AMD EPYC).", "Together these used 17 vCPU-minutes."]}}